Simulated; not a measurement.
{"series": "Films of LiAg2Ge (space group Fm-3m) with diffuse faces", "what_changes": "the face and the current's direction", "about": "These values are gathered from the members' own records, and the series may have further members that aren't given here. A pair of members is compared in the methods that have both. The methods disagree on it if two put it in opposite orders, each by more than any stated margin, and it's otherwise too close to tell if one is within that margin. Signs are counted likewise. A percentage is null where the mean size is within the margin. Agreement between methods doesn't show that they're right.", "quantities": [{"quantity": "the resistivity at 10 nm and 295 K, in µΩ cm", "methods_and_checks": ["Plane-wave PAW DFT, on perfect crystals, each at its functional's own 0 K lattice. Each film or square line is a flawless single crystal at 295 K, with the bulk's bands, and with walls that are assumed to scatter every electron diffusely. Grain boundaries, liners, surface states and confinement are left out, so the narrowest widths only show that model's limit. It's solved in the relaxation-time approximation, in which each state takes the transport time of the nearest patch of the Fermi surface in the bulk's full Boltzmann solution for scattering by phonons. A mean is over 192 evenly spread orientations, as for long grains in series. This model passed its lab check on elemental metals' films. With diffuse faces the main method differed from 16 measured rises in resistivity of thin single-crystal films, of 6 elemental metals and nearly all from one laboratory, by 39% on average (12 too low), where our limit for passing is 50%, and gave about half of the one magnet's. It differed from 12 less certain values by a factor of 1.5 on average. An earlier study of this model missed a stricter limit on more films. Lines are unchecked. No compound has a firm check. The indices count a conventional cell whose a, b and c are 6.36, 6.36 and 6.36 Å. In r²SCAN and r²SCAN with spin–orbit coupling the program warned that its phonons hadn't converged with their meshes."], "members": [{"member": "(001), with the current along [110]", "r²SCAN": 19.4, "PBEsol": 17.2, "RPBE": 21.6, "r²SCAN with spin–orbit coupling": 19.7}, {"member": "(001), with the current at right angles to [110]", "r²SCAN": 19.4, "PBEsol": 17.2, "RPBE": 21.6, "r²SCAN with spin–orbit coupling": 19.7}, {"member": "(110), with the current along [1-10]", "r²SCAN": 18.2, "PBEsol": 16.4, "RPBE": 21.5, "r²SCAN with spin–orbit coupling": 18.6}, {"member": "(110), with the current at right angles to [1-10]", "r²SCAN": 19.0, "PBEsol": 17.0, "RPBE": 21.5, "r²SCAN with spin–orbit coupling": 19.3}, {"member": "(111), with the current along [10-1]", "r²SCAN": 19.0, "PBEsol": 17.0, "RPBE": 21.9, "r²SCAN with spin–orbit coupling": 19.4}, {"member": "(111), with the current at right angles to [10-1]", "r²SCAN": 19.0, "PBEsol": 17.0, "RPBE": 21.9, "r²SCAN with spin–orbit coupling": 19.4}], "agreement": {"margin": 0.2, "all methods": {"on_each_member's_sign": {"agree": 6, "disagree": 0}, "on_each_pair's_order": {"agree": 2, "disagree": 4, "too_close_to_tell": 9}}, "PBEsol against r²SCAN": {"on_each_member's_sign": {"agree": 6, "disagree": 0}, "on_each_pair's_order": {"agree": 5, "disagree": 0, "too_close_to_tell": 10}, "mean_difference": -2.03, "mean_absolute_difference_as_percent_of_the_mean_size": 10.7, "mean_absolute_difference_in_changes_between_members_as_percent_of_their_mean_size": 36.1}, "RPBE against r²SCAN": {"on_each_member's_sign": {"agree": 6, "disagree": 0}, "on_each_pair's_order": {"agree": 2, "disagree": 4, "too_close_to_tell": 9}, "mean_difference": 2.67, "mean_absolute_difference_as_percent_of_the_mean_size": 14.0, "mean_absolute_difference_in_changes_between_members_as_percent_of_their_mean_size": 111.1}, "r²SCAN with spin–orbit coupling against r²SCAN": {"on_each_member's_sign": {"agree": 6, "disagree": 0}, "on_each_pair's_order": {"agree": 11, "disagree": 0, "too_close_to_tell": 4}, "mean_difference": 0.35, "mean_absolute_difference_as_percent_of_the_mean_size": 1.8, "mean_absolute_difference_in_changes_between_members_as_percent_of_their_mean_size": 12.5}}}]}